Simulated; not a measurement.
{"step": "Ir(acac)(CO)2* + O* → Ir(CO)2* + CH3C(O)2CHC(CH3)O*", "covered_by": "O*, 8 in the cell, or 5.0 a nm²", "abbreviations": {"acac": "acetylacetonate, C5H7O2"}, "face": "Ir(111)", "about": "Part of a network of reactions for the thermal atomic layer deposition of Ir on itself. The slab was cut from the crystal at rev-vdW-DF2's lattice (a = 3.859 Å), and is 11.1 Å thick, with its lowest 67% of atoms held. In rev-vdW-DF2's tests of this slab with Cl, CO and an adatom, a finer k-mesh than the energies' moved an energy of adsorption by up to 0.02 eV (1.0%), a wider cell (where the site was the same) by 0.05 eV (2.3%), and more held layers by 0.06 eV (2.9%), where the percentages are of those energies' mean size.", "method": "Plane-wave PAW DFT in our DFT code. rev-vdW-DF2 made the structures and vibrations, from starts that learned potentials proposed, and r²SCAN+rVV10, optB88-vdW and RPBE are single points on those structures. optB88-vdW is close kin to rev-vdW-DF2, so their agreement shows little. RPBE has no dispersion, so it binds large fragments too weakly, to the slab and to each other. A star marks what is adsorbed. Energies are electronic, with no zero-point energy unless they say so. PET-MAD ran with D3 dispersion. The slab is Ir150, with its lowest 100 atoms held, in a cell of 1.61 nm² by 30 Å, with a dipole correction. Its k-mesh is 2×2 shifted for structures and 3×3 shifted for energies, which are extrapolated from a Gaussian smearing of 0.2 eV. Each energy had a search for lower electronic states. rev-vdW-DF2's also tested for a magnet, and the other methods have spin only where it found one. In a bond or a structure the slab's atoms are marked (s) and the layer's (l), and z is from the slab's highest atom under the layer alone. Atoms count as bonded within 1.22 times the sum of their covalent radii plus 0.1 Å, and hollows of different stacking aren't told apart. Wavenumbers are with the slab held still, so by the reduced mass the stretch of a bond to one of its atoms is too low, by up to about half where that atom is much the lighter. The layer is held still too, so the stretch of a heavy atom's bond to one of its light atoms can be several times too low. The layer's copies are spectators, and whatever the equation names is added to them. Every structure has that same count, which stay whole on the slab but are arranged anew, and its energy is taken against the layer alone, as its own search arranged it, which needn't be the lowest way. What is added can squeeze the spectators into the rest of a small cell, which can cost more than on a wide face at this coverage. Only a metal atom that is added, bare or in a complex, may bond to spectators, and not if one of its ligands is their like. Any other bond to one counts as another species, and so as another step. Whether such a layer would form, or last at a process's temperature, isn't tested here. Each reactant and product is at its lowest found, in a cell of its own with the whole layer. But Ir(acac)(CO)2* was sought by landing the free molecule, so a lower form may lie behind a barrier. A path may pass through such a form, and the values still count from the given one.", "the_layer_alone_in_rev-vdW-DF2": {"copies_by_their_bonds": {"O to 3 Ir": 8}}, "search": "The learned potential PET-MAD began 64 scans, and refined the lowest. DFT tried 1 of its lowest paths, and a lower one may exist. Moves between sites, of the spectators too, are taken to be faster than the step.", "known_errors": ["Against 15 barriers of small molecules on Ru, Rh, Ir and NiAl, derived from measurements (three are those of functionals that match molecular beams, one of them RPBE), the mean absolute error was 0.41 eV (46% of the mean size) in rev-vdW-DF2, 0.50 (55%) in r²SCAN+rVV10, 0.35 (39%) in optB88-vdW and 0.16 (18%) in RPBE. On average rev-vdW-DF2 put the 7 from the gas 0.56 eV (77%) too low, the 5 splittings on the surface 0.29 eV (31%) too low and the 3 recombinations 0.28 eV (22%) too high. In rev-vdW-DF2, 29 differences between them of over 0.2 eV (0.87 on average) were 58% off, and 86% had the right sign. So rev-vdW-DF2 missed our pass mark (0.2 eV and 25%, with differences under 50% off and 85% right in sign). RPBE met it. Trends between faces are barely tested. No measured case had a halogen, a precursor or a large ligand, or was on Mo or a silicide.", "In all 26 whole reactions that were checked against tabulated enthalpies (of metal halides, carbonyls and RuO₄), all four methods put the way from the gaseous precursor to the film too far uphill, by a mean 1.6 to 1.9 eV a molecule (47% to 57% of the mean size). Their spread doesn't show this error, and how it's shared among the steps is unknown.", "That check is of clean faces. Among spectators only two values were checked, water's binding among O on Ru and CO's barrier to burning among O on Rh (with 0.44 of a layer, against the measured 0.5), and the mean absolute error was 0.18 eV (20% of the mean size) in rev-vdW-DF2, 0.33 (37%) in r²SCAN+rVV10, 0.18 (21%) in optB88-vdW and 0.27 (30%) in RPBE. These are too few for a pass.", "A lower arrangement may exist. A fragment that is no step's reactant has seldom had such a start.", "Of 161 random states and tops on covered faces, a search twice as long from another seed found one lower by over 0.1 eV for 29 (18%), by 1.12 eV at most, and only a higher one for 25. It found one for 1 of the 2 that had none.", "In 14 random cases with no spin in the narrower cells, VASP's r²SCAN+rVV10 gave the saddles' heights over their two ends within 0.008 eV of this program's on average (1.0% of their mean size), and 0.04 eV at worst."], "outcome": "On the lowest proposed path DFT couldn't converge this step's saddle, so the barrier is only an estimate, which may be too high or too low. The top is no stationary point: DFT relaxed it with its reacting coordinates held where PET-MAD's path was highest, and with springs on any other bond within the adsorbate that was about to part. Its distances from the slab were held too, as a first relaxation slid away from that point or was otherwise unsound. ", "in_rev-vdW-DF2": {"apart": {"Ir(acac)(CO)2*": "Ir to 3 Ir; C to 1 Ir (×2)", "O*": "O to 3 Ir"}, "at_the_top": {"bonds_to_the_slab_Å": {"Ir1–Ir(s)": [2.58, 2.69, 2.83], "O7–Ir(s)": [2.2], "C8–Ir(s)": [2.19], "O15–Ir(s)": [2.19], "O20–Ir(s)": [2.01, 2.02, 2.03]}, "own_bonds_Å": {"C2–C6": 1.49, "C6–O7": 1.25, "C6–C8": 1.52, "C8–C10": 1.48, "C10–C11": 1.5, "C10–O15": 1.28, "Ir1–C16": 1.87, "C16–O17": 1.16, "Ir1–C18": 1.87, "C18–O19": 1.16}, "bader_charge_e": -0.84, "bader_charges_e": {"Ir1": 0.47, "C2": 0.0, "C6": 0.86, "O7": -1.07, "C8": -0.09, "C10": 0.76, "C11": 0.01, "O15": -1.07, "C16": 0.95, "O17": -1.1, "C18": 0.95, "O19": -1.1, "O20": -0.81}, "work_function_eV": {"the_layer_alone": 6.11, "with_it": 5.04}, "wavenumbers_cm-1": "44i 29 41 45 63 67 75 77 91 97 117 121 128 138 197 221 231 243 367 409 427 441 454 466 471 474 477 494 501 520 564 579 658 811 843 940 955 976 997 1078 1126 1194 1232 1326 1329 1368 1393 1407 1412 1426 1530 1971 2017 2922 2936 2989 2995 2998 3055 3067", "to_the_nearest_spectators_Å": ["O20–O(l) 2.82", "O20–O(l) 2.86", "O20–O(l) 2.88"]}}, "notes": ["Some of the clean face's values are from a cell of another width.", "The clean face's top is no saddle.", "The two faces' tops are bound in unlike ways, so their difference includes a change of path."], "run_times": ["a search for a fragment's layers with the learned potential PET-MAD (179 atoms): 2,130 s on 16 vCPUs (AMD EPYC).", "anneals by molecular dynamics, and relaxations with a learned potential, and not DFT (158 atoms): 141 s on one shared H100.", "relaxations with a learned potential, and not DFT (158 atoms): 1 s on one shared H100.", "rev-vdW-DF2 relaxation of a slab in our DFT code, 4 runs (158 atoms): 162 to 243 s each on 16 vCPUs (AMD EPYC).", "a run of our DFT code that needed more memory, 3 runs (158 to 178 atoms): 214 to 548 s each on 16 vCPUs (AMD EPYC, Intel Xeon).", "rev-vdW-DF2 single point on a slab in our DFT code, with a search for lower electronic states, 3 runs (158 to 178 atoms): 683 to 1,117 s each on 32 vCPUs (AMD EPYC).", "a search for a fragment's poses with the learned potential PET-MAD (169 atoms): 3,458 s on 16 vCPUs (AMD EPYC).", "a search for a step's saddles with the learned potential PET-MAD, 2 runs (170 to 178 atoms): 9,121 to 10,090 s each on 16 vCPUs (AMD EPYC, Intel Xeon).", "a search for a fragment's poses among spectators with the learned potential PET-MAD (177 atoms): 1,438 s on 16 vCPUs (AMD EPYC).", "rev-vdW-DF2 search for a saddle and its ends in our DFT code, with the learned potential PET-MAD choosing the steps (178 atoms): 16,580 s on 16 vCPUs (AMD EPYC).", "r²SCAN+rVV10 single point on a slab in our DFT code, with a search for lower electronic states, 2 runs (158 to 178 atoms): 769 to 910 s each on 16 vCPUs (AMD EPYC).", "optB88-vdW single point on a slab in our DFT code, with a search for lower electronic states, 2 runs (158 to 178 atoms): 325 to 333 s each on 16 vCPUs (AMD EPYC).", "RPBE single point on a slab in our DFT code, with a search for lower electronic states, 2 runs (158 to 178 atoms): 229 to 429 s each on 16 vCPUs (AMD EPYC, Intel Xeon).", "rev-vdW-DF2 single point on a slab in our DFT code, with a search for lower electronic states (158 atoms): 134 s on 16 vCPUs (AMD EPYC).", "rev-vdW-DF2 relaxation of a held top in our DFT code, with the learned potential PET-MAD choosing the steps (178 atoms): 491 s on 16 vCPUs (AMD EPYC).", "rev-vdW-DF2 force constants of an adsorbate by finite differences in our DFT code, 4 runs (178 atoms): 1,965 to 4,398 s each on 16 vCPUs (AMD EPYC, Intel Xeon)."]}